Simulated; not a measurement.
{"formula": "Ba2Au7Bi", "space_group": "P-4m2", "property": "Bader charges", "method": {"name": "r²SCAN, with Bader's analysis of the density", "program": "our DFT code", "known_error": "In our tests on over 100 crystals, our DFT code's and VASP's mean charges of an element differed by 0.01 e in the median, and by about 0.3 e at most, in perchlorates, where our DFT code's match a calculation with all the electrons."}, "notes": ["Sites are numbered by element in the order of the structure's list, and are given only where an element's atoms differ by 0.05 e or more.", "A Bader charge is not an oxidation state: in a salt it's usually smaller, and in an alloy it also counts how the atoms share the space.", "Our own script averages the atoms' charges, and gives any maximum of the density on a bond between two like atoms of a non-metal or metalloid to those atoms.", "Electrons between the atoms, as in an electride, count as an atom's unless the density has a maximum there.", "The values leave out spin–orbit coupling."], "values": {"mean_charges_e": {"Ba": 1.41, "Au": -0.45, "Bi": 0.34}, "charges_of_unlike_sites_e": {"Au1": -0.31, "Au2": -0.3, "Au3": -0.43, "Au4": -0.6, "Au5": -0.46}, "mean_basin_volumes_Å3": {"Ba": 26.1, "Au": 24.8, "Bi": 26.9}}, "structure": {"cell": {"a": 4.533, "c": 12.292}, "sites": [["Ba", "2g", 0, 0.5, 0.234], ["Au", "1a", 0, 0, 0], ["Au", "1b", 0.5, 0.5, 0], ["Au", "1c", 0.5, 0.5, 0.5], ["Au", "2g", 0, 0.5, 0.6496], ["Au", "2g", 0, 0.5, 0.8664], ["Bi", "1d", 0, 0, 0.5]], "relaxed_in": "r²SCAN", "starting_structure": "a calculated one from the Alexandria database"}, "ground_state": {"method": "r²SCAN", "program": "our DFT code", "energy_above_hull_meV_per_atom": 61, "magnetic_order": "none"}, "run_times": {"this_property": ["Our DFT code, r²SCAN single point with Bader charges (10 atoms, 384 k-points): 44 s on 4 vCPUs (AMD EPYC)."]}}